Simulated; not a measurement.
{"formula": "MoFe4", "space_group": "I4/mmm", "property": "magnetic ground state among collinear orders", "method": {"name": "r²SCAN", "program": "dft", "known_error": "On metals of V to Ni other than oxides and halides in our tests, it told rightly whether a magnet has a net moment or is an antiferromagnet in 82 of 96, made strong magnets' net moments 14% too large on average, and gave moments to 13 of 22 that have no magnetic order. Its competing phases and elements may have used any of our builds. Put on one zero, their energies agreed within 0.13 meV per atom in nine of ten, but about one magnetic run in fifty ended in another state."}, "notes": ["The moments are spins alone, and a site's is that within a sphere whose radius is about 0.4 of its atom's shortest bond.", "A label such as Fe1 counts that element's sites, in the structure's order.", "The polarisation is averaged over about 0.1 eV.", "Moments that are too large can reverse the polarisation's sign, as they do in iron.", "Another structure of this formula, one from Alexandria in space group I4/m, lies 5 meV per atom below the crystal.", "r²SCAN puts the magnetic metals Cr, Fe and Co too low in energy beside many of their compounds, so one that has been made can seem unstable, most of all where that element is among its competing phases.", "In our tests r²SCAN made most magnetic metals' net moments too large, a few by over half. A weak moment can be several times too large, and even a large one may not be real."], "caution": "Some of these results are doubtful; see the notes after them.", "values": {"magnetic_order": "ferromagnetic", "kind_of_order_is_decided_in_this_method": true, "net_moment_μB_per_formula_unit": 9.34, "magnetisation_T": 1.76, "site_moments_μB": {"Mo": -0.43, "Fe1": 2.77, "Fe2": 2.44}, "spin_polarisation_at_fermi_level_percent": 5, "list_of_orders": [{"order": "parallel spins", "energy_meV_per_magnetic_atom": 0}, {"order": "spins opposed in none of the Fe1–Fe2 pairs at 2.48 Å, none of the Fe1–Fe1 pairs at 2.50 Å and all of the Fe2–Fe2 pairs at 3.14 Å", "energy_meV_per_magnetic_atom": 4.5}, {"order": "spins opposed in none of the Fe1–Fe2 pairs at 2.48 Å, all of the Fe1–Fe1 pairs at 2.50 Å and none of the Fe2–Fe2 pairs at 3.14 Å", "energy_meV_per_magnetic_atom": 116}, {"order": "spins opposed in all of the Fe1–Fe2 pairs at 2.48 Å, none of the Fe1–Fe1 pairs at 2.50 Å and none of the Fe2–Fe2 pairs at 3.14 Å", "energy_meV_per_magnetic_atom": 337}]}, "structure": {"cell": {"a": 2.903, "c": 14.679}, "sites": [["Mo", "2a", 0, 0, 0], ["Fe", "4e", 0, 0, 0.2017], ["Fe", "4e", 0, 0, 0.3929]], "relaxed_in": "r²SCAN", "starting_structure": "a calculated one from the Alexandria database"}, "ground_state": {"method": "r²SCAN", "program": "dft", "energy_above_hull_meV_per_atom": 83}, "notes_on_the_results": {"notes": ["By their coarse meshes of k-points, the list's energies can be several meV off.", "The opposed moments on Mo are too small to count in the order's name, and over 0.5 μB they would make it ferrimagnetic.", "This is the lowest state found from 21 collinear starts. The list's distances and energies, per Fe, are from rougher runs with fewer k-points, on the structure relaxed from parallel spins. With the two compared states relaxed and with the full k-points, the best other state lies 4.1 meV per Fe higher. The list leaves out further states, from +124 up."]}}